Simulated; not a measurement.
{"formula": "C6H6MnN4S2", "space_group": "P2_1/c", "property": "effective masses", "method": {"name": "r²SCAN+rVV10 without spin–orbit coupling or phonons, as the bare bands' conductivity masses, averaged over each edge's carriers at 300 K", "program": "The DFT code and BoltzTraP2 26.3.1"}, "notes": ["The layers lie in the bc plane.", "A carrier's mass is the harmonic mean over directions.", "The distance to the next band is the least at one k-point, among the states within 0.1 eV of the edge.", "The moments are held in their order, which a real crystal may have lost at 300 K. Another order, even of nearly the same energy, can halve or double a heavy mass.", "Values are capped at 50 mₑ. A heavier mass is only rough, and the interpolation's noise can make it far too light.", "Coordinates of k are in the reciprocal axes of the conventional cell.", "The remaining notes are on the crystal's structure and ground state.", "Without a U, the gap in r²SCAN+rVV10 of a compound with moments on an open d shell can be several times too narrow.", "r²SCAN+rVV10 can choose the wrong magnetic order, or give one to a crystal that really has none."], "caution": "Some of these results are doubtful; see the notes after them.", "values": {"electron_mass_mₑ": 13, "electron_masses_by_direction_mₑ": {"along a": 6.6, "along b": 14, "normal to the ab plane": "over 50"}, "electron_mass_within_layers_mₑ": 18, "electron_density_of_states_mass_mₑ": 10, "effective_density_of_conduction_states_at_300_K_per_cm3": 8e+20, "conduction_bottom_at": "zone-boundary point k = (0.5, 0.5, 0)", "distance_to_the_next_conduction_band_of_its_spin_eV": 0.0, "hole_mass_mₑ": 43, "hole_masses_by_direction_mₑ": {"along b": 19, "at 3° from c": "over 50", "at 3° from the normal to the bc plane": "over 50"}, "hole_mass_within_layers_mₑ": 30, "hole_density_of_states_mass_mₑ": 13, "effective_density_of_valence_states_at_300_K_per_cm3": 1.2e+21, "valence_top_at": "zone-boundary point k = (0.5, 0, 0)", "distance_to_the_next_valence_band_of_its_spin_eV": 0.0}, "structure": {"cell": {"a": 8.885, "b": 8.873, "c": 13.722, "beta": 113.6}, "sites": [["Mn", "4e", 0.0146, 0.0496, 0.3884], ["C", "4e", 0.1383, 0.7203, 0.3463], ["C", "4e", 0.1416, 0.6068, 0.609], ["C", "4e", 0.2069, 0.0424, 0.1117], ["C", "4e", 0.3069, 0.0928, 0.6041], ["C", "4e", 0.3512, 0.2952, 0.8887], ["C", "4e", 0.4828, 0.7461, 0.5849], ["N", "4e", 0.0908, 0.727, 0.6056], ["N", "4e", 0.1072, 0.6577, 0.8657], ["N", "4e", 0.167, 0.0543, 0.5638], ["N", "4e", 0.2168, 0.1678, 0.3652], ["H", "4e", 0.1311, 0.1248, 0.1304], ["H", "4e", 0.2082, 0.0693, 0.0343], ["H", "4e", 0.332, 0.0472, 0.1727], ["H", "4e", 0.3968, 0.6694, 0.0358], ["H", "4e", 0.4615, 0.6405, 0.5403], ["H", "4e", 0.4649, 0.729, 0.6584], ["S", "4e", 0.1795, 0.5498, 0.3211], ["S", "4e", 0.4944, 0.1465, 0.6519]], "relaxed_in": "r²SCAN+rVV10", "starting_structure": "a measured one from the Crystallography Open Database"}, "ground_state": {"method": "r²SCAN+rVV10", "program": "dft", "energy_above_hull_meV_per_atom": 245, "magnetic_order": "antiferromagnetic"}, "notes_on_the_results": {"notes": ["Electrons, whose edge lies at the zone-boundary point k = (0.5, 0.5, 0): 6.60 mₑ along a, 13.6 along b and 89 normal to the ab plane, with a harmonic mean of 12.7. Within the layers the mass runs from 13.6 mₑ along b to 27.4 along c, with a harmonic mean of 18.2. Their density-of-states mass, with all bands and valleys, is 10.1 mₑ. At the edge's own wavevector, the next band of its spin lies 0.01 eV higher. Among the states within 0.1 eV of the edge, that vertical distance falls to zero.", "Holes, whose edge lies at the zone-boundary point k = (0.5, 0, 0): 19.0 mₑ along b, 74 at 3° from c and 310 at 3° from the normal to the bc plane, with a harmonic mean of 43.2. Within the layers the mass runs from 19.0 mₑ along b to 74 along c, with a harmonic mean of 30.2, or 27.5 with the heavier counted as 50. Their density-of-states mass, with all bands and valleys, is 13.5 mₑ. At the edge's own wavevector, the next band of its spin lies 0.03 eV lower. Among the states within 0.1 eV of the edge, that vertical distance falls to zero.", "HSE06 puts the conduction bottom at zone-boundary point k = (0.5, 0, 0), so the electrons' masses may differ from these.", "The remaining notes are on the crystal's structure and ground state.", "Its volume ends 5% smaller than in the measured structure from which it began. The calculation leaves out thermal and zero-point expansion."], "on_the_method": {"known_error": "We have no test on magnets or on bands as narrow as its electrons' and holes', whose masses depend strongly on the functional, and whose real carriers often hop as small polarons."}}, "run_times": {"this_property": ["r²SCAN+rVV10 single point with band energies, 4 runs (76 atoms, 48 k-points, spin-polarised): from 79 s (bands at 22 k-points) to 8.8 min (bands at 320 k-points) on 16 vCPUs (AMD EPYC), summing to 23 min.", "BoltzTraP2, band interpolation and Boltzmann transport (76 atoms, 20 bands, 114 irreducible k-points): 4 s on 4 vCPUs (Intel Xeon).", "Together these used 6.1 vCPU-hours."]}}